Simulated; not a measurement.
{"formula": "SnO", "space_group": "P4/nmm", "property": "point defect", "of": {"defect": "N on O's site"}, "method": {"name": "HSE06 supercell at one k-point, with the atoms relaxed from where r²SCAN+rVV10 left them after a search in PBEsol, and corrected for its size, with r²SCAN+rVV10's changes of energy in a larger supercell of 100 atoms", "program": "VASP 6.6.1, with our DFT code for the band gap and the permittivities, our DFT code for the step to the valence-band top and the gap's change on relaxing, and pydefect 0.10.1 for the correction", "known_error": "Only two deep acceptors' levels were checked, which were 0.06 and 0.13 eV deeper than measured; those tests had no larger supercell, no relaxation in the hybrid and no host whose gap r²SCAN closes. Any check of this hybrid's levels against measurement, here or in the notes, used r²SCAN's step from the supercell's highest filled level to the valence-band top. None was repeated with the hybrid's own step, which is used here. That step is calculated in our DFT code, and is taken to be the same in VASP."}, "notes": ["Charges from +1 to −1 were calculated, in a supercell of 48 atoms whose images lie 9.7 Å apart. There, at one mean-value k-point, away from Γ, VASP relaxed eight defect structures with PBEsol, and then, with r²SCAN+rVV10, the best at each charge that the defect held. A relaxation stops, often at its first step in the second functional, once it is predicted to gain under 4 meV more in the first or 8 meV in the second, and that gain is counted. One that runs out of steps may have up to 50 meV left. The size correction (after Kumagai and Oba) uses a static permittivity of 12 to 22 by axis, from our DFT code's perturbation theory with r²SCAN. That functional gives this crystal next to no gap, so the permittivity is a rough one, from a coarse k-mesh that avoids the points of high symmetry.", "A shallow level's depth isn't the hybrid's own, since the model takes its mass and permittivity from the study in r²SCAN.", "The values leave out spin–orbit coupling."], "caution": "Some of these results are doubtful; see the notes after them.", "structure": {"origin_choice": 2, "cell": {"a": 3.794, "c": 4.767}, "sites": [["Sn", "2c", 0.25, 0.25, 0.2403], ["O", "2a", 0.75, 0.25, 0]], "relaxed_in": "r²SCAN+rVV10", "starting_structure": "a measured one from the Crystallography Open Database"}, "values": {"host_band_gap_eV": 0.34, "stable_charges": [0, -1], "transition_levels": [{"charges": "0/-1", "above_valence_band_eV": 0.11, "below_conduction_band_eV": 0.23, "kind": "shallow acceptor"}]}, "ground_state": {"method": "r²SCAN+rVV10", "program": "our DFT code", "energy_above_hull_meV_per_atom": 39, "magnetic_order": "none"}, "notes_on_the_results": {"notes": ["VASP then relaxed the perfect cell and four of the defect's structures in HSE06, on the same lattice but without dispersion forces. The perfect cell's atoms moved by up to 0.01 Å, which gained 0.02 eV, and the defect's structures were given the same moves beforehand. The valence-band top is the perfect cell's highest level, moved by HSE06's own step from its k-point to the true top. The gap of 0.34 eV is HSE06's by our DFT code on r²SCAN's structure, plus the 0.07 eV by which relaxing widened it in the crystal's own cell. The step from the perfect cell's highest filled level to the valence-band top is 0.27 eV, by two HSE06 runs in our DFT code: the relaxed perfect supercell at its one k-point, and the crystal's own cell on a k-mesh, with its atoms given that part of the supercell's moves which keeps the crystal's symmetry. Having only one k-point shifts that level, usually downwards through the exact exchange, and counting the step from it cancels that error.", "With r²SCAN+rVV10, VASP also relaxed the states that are stable or nearly so in a larger supercell, of 100 atoms whose images lie 12.3 Å apart, and corrected them likewise. That changed their energies by −0.03 eV at −1. HSE06 wasn't run in that cell, and its energies at those charges are given the same changes.", "As the Fermi level rises through the gap, the defect's charge goes from 0 to −1. (0/−1) is shallow: no deeper state of its hole was found, and a hydrogen-like model with a calculated band mass of 2.6 free-electron masses binds it by roughly 0.11 eV. No positive state was found to be stable in the gap.", "Counting from the valence-band top, the study from r²SCAN+rVV10's energies, in HSE06's gap of 0.27 eV on r²SCAN's structure, has (0/−1) shallow, about 0.11 eV from the valence-band top by a hydrogen-like model.", "At a charge of −1, it has 4 Sn at 2.15 Å and 4 O at 2.76 Å, where O had 4 Sn at 2.21 Å and 4 O at 2.68 Å.", "The defect's own relaxation in HSE06 gained 0.01 eV at +1, 0.03 eV at 0 and 0.01 eV at −1.", "These further numbers aren't settled. Another state at a charge of 0 isn't counted, since some of the charge is in a band. If it is counted, then by HSE06's own states, at +1, 0 and −1, (0/−1) lies 0.05 eV above the valence-band top. The energy of so spread a hole depends on the cell. At its one k-point, the perfect crystal's highest filled level lies 0.27 eV below the valence-band top, and the hole gains up to 0.16 eV by exchange with itself.", "With so narrow a gap in r²SCAN the bands are far from parabolic, so the band mass is rough, and so is a shallow level's depth. Only the nearest neighbours are listed, so longer bonds may be left out.", "The remaining notes are on the crystal's structure and ground state.", "Only estimates put some other structures of this formula higher, so one may still be lower. They rest partly on a stored DFT result in our DFT code's r²SCAN+rVV10, and partly on structures that a learned potential relaxed, and DFT didn't.", "The ground state's bands, in r²SCAN+rVV10, touch or overlap only slightly, and that functional can close a real gap."]}, "run_times": {"this_property": ["Our DFT code, r²SCAN single point, 2 runs (4 atoms): 3 s (150 k-points) and 3 s (588 k-points) on 4 vCPUs (AMD EPYC).", "Our DFT code, r²SCAN single point with band energies, 3 runs (4 atoms): from 3 s (320 k-points, bands at 12 k-points) to 4 s (320 k-points, bands at 175 k-points) on 4 vCPUs (AMD EPYC), summing to 10 s.", "Our DFT code, r²SCAN single point with band energies (4 atoms, 320 k-points, bands at 899 k-points): 4 s on 16 vCPUs (AMD EPYC).", "Our DFT code, HSE06 single point with band energies (4 atoms, 216 k-points, bands at 1 k-point): 10 s on 16 vCPUs (AMD EPYC).", "Our DFT code, r²SCAN DFPT permittivity and Born charges with their ground state (4 atoms, 108 k-points): 29 s on 4 vCPUs (AMD EPYC).", "Our DFT code, r²SCAN DFPT Γ-point phonons with their ground state (4 atoms, 108 k-points): 23 s on 4 vCPUs (AMD EPYC).", "pydefect, finite-size charge corrections, 10 runs: 2 to 3 s each on 4 vCPUs, summing to 21 s.", "Our DFT code, HSE06 single point of the perfect supercell for the step to the valence-band top (48 atoms, 1 k-point): 35 s on 16 vCPUs (Intel Xeon).", "Our DFT code, HSE06 single point with band edges, on the relaxed atoms, for the step to the valence-band top (4 atoms, 294 k-points): 13 s on 16 vCPUs (Intel Xeon).", "Our DFT code, HSE06 single point with band edges for the step to the valence-band top (4 atoms, 294 k-points): 7 s on 16 vCPUs (Intel Xeon).", "Its runs, timed or not, include those on the perfect crystal, and the semilocal search for the defect's structures."]}}